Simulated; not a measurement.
{"formula": "K3Ce2HfS6", "space_group": "C2/m", "property": "altermagnetism and spin splitting", "method": {"name": "r²SCAN+rVV10", "program": "dft", "known_error": "Its classing of a given order agreed with a second analysis for all 137 antiferromagnets in our tests, so it is as sure as the calculated order and structure."}, "notes": ["These values belong to the calculated collinear order, which may well not be the real one, and another order would have others.", "The values leave out spin–orbit coupling.", "The remaining notes are on the crystal's structure and ground state.", "r²SCAN leaves the 4f electron of trivalent Ce at the Fermi level, which can make an insulator a metal. A partly filled 4f shell has several states in r²SCAN, and a calculation can end in one that is up to 0.1 eV per atom above the lowest.", "r²SCAN+rVV10 can give a metal moments that are too large, or that the real one lacks, and can choose the wrong order."], "caution": "The crystal's structure or ground state is in some doubt; see the notes after the results.", "structure": {"cell": {"a": 7.005, "b": 12.132, "c": 7.643, "beta": 107.91}, "sites": [["K", "2a", 0, 0, 0], ["K", "4g", 0, 0.3284, 0], ["Ce", "4h", 0, 0.1662, 0.5], ["Hf", "2d", 0, 0.5, 0.5], ["S", "4i", 0.2642, 0, 0.7069], ["S", "8j", 0.2217, 0.3471, 0.7061]], "relaxed_in": "r²SCAN+rVV10", "starting_structure": "a calculated one from the Alexandria database"}, "values": {"is_altermagnet": false, "largest_spin_moment_within_a_sphere_μB": 1.03}, "ground_state": {"method": "r²SCAN+rVV10", "program": "dft", "energy_above_hull_meV_per_atom": 45, "magnetic_order": "antiferromagnetic", "kind_of_order_is_decided_in_this_method": false}, "notes_on_the_results": {"notes": ["In the calculated order, spins are opposed in all of the Ce–Ce pairs at 4.03 Å and in half at 4.05 Å. The real crystal's pattern can be another.", "It isn't an altermagnet, since a translation takes one spin's atoms to the other's, which makes the two spins' bands the same at every k-point. None of the orders that were searched is one.", "The remaining notes are on the crystal's structure and ground state.", "The magnetic order is undecided, since the states that were compared may fill their orbitals differently.", "The ground state's Fermi level lies about 0.4 eV above a gap of about 0.3 eV, with 2 electrons between them for every 24 atoms."]}}